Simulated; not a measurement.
{"formula": "Ta2Cu", "space_group": "I4/mmm", "property": "electric field gradients and quadrupole couplings", "method": {"name": "r²SCAN", "program": "dft", "known_error": "In our tests on 74 crystals, 83 quadrupole couplings of various elements lay typically 10% from the measured ones, and within 25% four times in five, though small ones can be far off."}, "notes": ["The gradients are for atoms at rest. Vzz is the tensor's principal value of largest size. A coupling is the size of eQVzz/h, for the isotope's tabulated quadrupole moment Q (Stone, IAEA, INDC(NDS)-0833, 2021).", "Spin–orbit coupling is left out, which can move the gradients at and beside Ta. In our tests it moved some heavy elements' by next to nothing, and Bi's in Bi₂Se₃ by over half."], "caution": "Some of these results are doubtful; see the notes after them.", "values": {"sites": {"Ta": {"Vzz_1e21_V_per_m2": -2.27, "asymmetry": 0.0, "isotope": "181Ta", "quadrupole_coupling_size_MHz": 174, "highest_NQR_line_MHz": 37.3}, "Cu": {"Vzz_1e21_V_per_m2": -4.64, "asymmetry": 0.0, "Vzz_axis": "along c", "isotope": "63Cu", "quadrupole_coupling_size_MHz": 24.7, "highest_NQR_line_MHz": 12.3}}}, "structure": {"cell": {"a": 2.769, "c": 12.478}, "sites": [["Ta", "4e", 0, 0, 0.3426], ["Cu", "2a", 0, 0, 0]], "relaxed_in": "r²SCAN", "starting_structure": "a calculated one from the Alexandria database"}, "ground_state": {"method": "r²SCAN", "program": "dft", "energy_above_hull_meV_per_atom": 79, "magnetic_order": "none"}, "notes_on_the_results": {"notes": ["By Löwdin's projections, Cu's d orbitals hold 9.63 electrons, and dxy + dx²−y² − (dxz + dyz)/2 − dz² is +0.03, with z along the axis of Vzz. These counts move charge from anions to cations, so they compare only between sites with like neighbours, and to about 0.03 electron. A positive imbalance makes Vzz more positive, but uneven p orbitals, which aren't counted, often outweigh it.", "At Ta, a coarser mesh of k-points may change the gradient by up to a quarter, or by 0.04 × 10²¹ V/m² where it is small.", "The remaining notes are on the crystal's structure and ground state.", "Another structure of this formula, one built by analogy with a form of Ta₂Au, in space group P4_2/mnm, lies 26 meV per atom below the crystal."]}, "run_times": {"this_property": ["r²SCAN single point with electric field gradients (3 atoms, 21,600 k-points): 13 s on 16 vCPUs (Intel Xeon).", "r²SCAN single point with electric field gradients (3 atoms, 8,575 k-points): 21 s on 4 vCPUs (Intel Xeon).", "r²SCAN single point (3 atoms, 4,608 k-points): 17 s on 4 vCPUs (Intel Xeon).", "Together these used 6.0 vCPU-minutes."]}}